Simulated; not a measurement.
{"formula": "Zr3Br2Cl4", "space_group": "P3m1", "property": "refractive index and optical absorption", "method": {"name": "r²SCAN+rVV10 by independent particles, moved to HSE06's gap, without excitons, local fields, phonons or spin–orbit coupling", "program": "dft", "known_error": "In our tests on 54 crystals with direct gaps over 1.2 eV, it missed the refractive index measured below the gap by 3% on average, while Abbe numbers were about a quarter too high, and absorption near the edge was often only half the measured."}, "notes": ["Local fields would lower the index and the absorption most for light polarised perpendicular to its layers. In our tests on four layered semiconductors, that index less the one within the layers was 0.2 to 0.6 too high, so a large birefringence may be half the real one, and a small one many times too small or of the wrong sign.", "The onsets share the error of HSE06's gap. In our tests on 150 semiconductors to which it gave 1 to 4 eV, HSE06 missed the measured gap by 0.3 eV on average, and was up to about 1 eV too narrow in ionic ones."], "caution": "Some of these results are doubtful; see the notes after them.", "values": {"refractive_index_at_long_wavelengths": 2.85, "electronic_permittivity": 8.32, "refractive_index_at_589_nm": 4.22, "refractive_index_at_589_nm_by_polarisation": {"across c": 5.11, "along c": 2.42}, "birefringence_at_long_wavelengths": 0.984, "birefringence_at_589_nm": 2.686, "abbe_number": null, "onset_of_direct_absorption_at_1_per_μm_eV": 1.91, "onset_above_band_gap_eV": 0.89, "onset_of_direct_absorption_at_10_per_μm_eV": 1.99, "direct_absorption_at_589_nm_per_μm": 18, "efficiency_of_an_ideal_solar_cell_0.5_μm_thick_by_direct_absorption_percent": 10.7}, "structure": {"cell": {"a": 3.438, "c": 20.348}, "sites": [["Zr", "1a", 0, 0, 0], ["Zr", "1a", 0, 0, 0.3539], ["Zr", "1b", "1/3", "2/3", 0.67], ["Br", "1b", "1/3", "2/3", 0.0919], ["Br", "1b", "1/3", "2/3", 0.9081], ["Cl", "1a", 0, 0, 0.5868], ["Cl", "1a", 0, 0, 0.7532], ["Cl", "1b", "1/3", "2/3", 0.2707], ["Cl", "1b", "1/3", "2/3", 0.4372]], "relaxed_in": "r²SCAN+rVV10", "starting_structure": "a calculated one from the Alexandria database"}, "ground_state": {"method": "r²SCAN+rVV10", "program": "dft", "energy_above_hull_meV_per_atom": 16, "magnetic_order": "none"}, "notes_on_the_results": {"notes": ["Every transition is moved up by 0.43 eV, which makes the least direct gap 1.91 eV, as in HSE06. The band gap in HSE06 is 1.02 eV, and without phonons nothing is absorbed between the two.", "The transition across r²SCAN+rVV10's least direct gap, at A, is allowed: its Kane energy 2|p|²/m is 1.27 eV, as a mean over polarisations (1.9 across c and 0.00 along c). That is summed over the 2 transitions within about 0.03 eV of the lowest.", "Some polarisation reaches 1 per μm at 1.91 eV, and at 2.04 eV all of them do, a spread of 0.12 eV. By axis, it is first reached at 1.91 eV across c and 2.04 eV along c.", "Up to 9 eV, the mean ε₂, smoothed by 0.1 eV, has peaks of 18 at 2.7 eV and 8.7 at 8.5 eV.", "Light of 589 nm lies above the direct gap, so the index there is the real part of a complex one, which we haven't tested and which can change fast with the wavelength. The mean index rises by 0.0303 from 656 to 486 nm, for an Abbe number of 106.0, which doesn't count, since the crystal absorbs at or near those wavelengths.", "The mean indices, the absorption, its onsets and the efficiency are from n and k averaged over the three principal polarisations, whose permittivities are the eigenvalues of the complex tensor. The electronic permittivity is the mean of those eigenvalues in the static limit, and so needn't be the mean index squared. At 589 nm the three polarisations have indices of 2.42, 5.11 and 5.11, and coefficients 4πk/λ of 2.5, 26 and 26 per μm. Where the polarisations differ much, a real film or powder can be far from their mean, depending on its grains' size and orientation.", "Sunlight (AM1.5G) offers 47.0 mA/cm² above the band gap of 1.02 eV, of which a film 500 nm thick on a mirror, with no reflection at its front, absorbs 16.6 by direct transitions. With only the radiative loss of a perfect absorber with that gap, a film's efficiency would be 10.7%. With so indirect a gap a real film also absorbs with a phonon's help, as silicon does, and could be far more efficient.", "The remaining notes are on the crystal's structure and ground state.", "The crystal's relaxation moved far from the starting structure.", "At its size, the gap in r²SCAN+rVV10 is typically 20 to 40% too narrow, by our tests, and can be under half the real one."]}, "run_times": {"this_property": ["HSE06 single point with band energies (9 atoms, 144 k-points, bands at 5 k-points): 79 s on 16 vCPUs (Intel Xeon).", "r²SCAN+rVV10 single point with independent-particle optics (9 atoms, 200 k-points, 94 bands, k·p interpolation between the k-points): 34 s on 4 vCPUs (AMD EPYC).", "r²SCAN+rVV10 single point with independent-particle optics (9 atoms, 200 k-points, 1 k-point for the optics, 29 empty bands): 22 s on 4 vCPUs (AMD EPYC).", "Together these used 25 vCPU-minutes."]}}